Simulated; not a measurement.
{"formula": "Fe3Al5O12", "space_group": "C2/m", "property": "orbital make-up of the electronic states", "method": {"name": "r²SCAN+U (U = 2.5 eV on Fe), with Löwdin's projections of the states", "program": "our DFT code", "known_error": "In our tests on eleven compounds of Cr to Ni, VASP's U, which acts on other orbitals than our DFT code's, gave the d states 1 to 9 points more of the valence edge, in one made the lowest empty state another band's, and moved the d states' centre up by up to 0.4 eV and the anion's p down by up to 0.6 in the five where those were compared, while another choice of orbitals often changes a share by 10 to 60% of itself."}, "notes": ["Our DFT code projects the states on free atoms' orbitals, made orthogonal by Löwdin's method, and our own script averages over energy, so counts and shares are approximate.", "A shell's centre is the mean energy of the middle 80% of its filled states, over all its element's atoms, and its marks are the means around their 10% and 90% points. Its count includes its share of the bonds, so a formally empty shell has one too.", "What a shell has below the lowest energy that is counted, as in the 2s bands of N, O and F, is left out, so its count can be short.", "Energies are from the valence-band top, and states are counted down to −12 eV. A shell may have gaps between its marks, so its centre is a mean and needn't be a level. Weight in a distant band can pull a mark far out, and the centre too.", "The U lowers the filled states of the shell that it acts on and raises the empty ones, so these figures depend on its size.", "The shares of the highest filled and the lowest empty state are means over any states that are degenerate with them. Those within 0.3 eV can differ, since a flatter band nearby can outweigh that state.", "The rest of the states lies in shells that aren't named, such as most elements' outer s, or in no orbital, as between the atoms. Most metals' empty p shells aren't projected on, so their neighbours' counts and shares take in part of that weight.", "The remaining notes are on the crystal's structure and ground state.", "In our tests on oxides, the gap in r²SCAN with a U missed measured ones by 0.5 eV on average, and was about as often too wide as too narrow.", "r²SCAN+U can choose the wrong magnetic order, or give one to a crystal that really has none."], "structure": {"cell": {"a": 9.913, "b": 5.716, "c": 13.953, "beta": 90.22}, "sites": [["Fe", "4i", 0.0046, 0, 0.1208], ["Fe", "4i", 0.3294, 0, 0.2063], ["Fe", "4i", 0.3338, 0, 0.4537], ["Al", "4e", 0.25, 0.25, 0], ["Al", "4i", 0.1649, 0, 0.6643], ["Al", "4i", 0.3403, 0, 0.8385], ["Al", "8j", 0.0818, 0.2465, 0.336], ["O", "4i", 0.0005, 0, 0.7401], ["O", "4i", 0.1617, 0, 0.4002], ["O", "4i", 0.1817, 0, 0.9209], ["O", "4i", 0.322, 0, 0.0756], ["O", "4i", 0.3342, 0, 0.595], ["O", "4i", 0.4834, 0, 0.7488], ["O", "8j", 0.0806, 0.2422, 0.5998], ["O", "8j", 0.1026, 0.259, 0.0848], ["O", "8j", 0.2402, 0.2803, 0.2529]], "relaxed_in": "r²SCAN+U (U = 2.5 eV on Fe)", "starting_structure": "a calculated one from the Alexandria database"}, "values": {"filled_shells": {"Fe 3d": {"electrons_per_atom": 5.7, "centre_eV": -5.55, "lower_mark_eV": -7.2, "upper_mark_eV": -1.7}, "Al 3p": {"electrons_per_atom": 0.6, "centre_eV": -4.3, "lower_mark_eV": -6.5, "upper_mark_eV": -2.2}, "O 2p": {"electrons_per_atom": 5.2, "centre_eV": -3.13, "lower_mark_eV": -6.2, "upper_mark_eV": -0.9}}, "shares_within_0.3_eV_of_the_valence_band_top_percent": {"O 2p": 88, "Fe 3d": 10, "the rest": 2}, "shares_within_0.3_eV_of_the_conduction_band_bottom_percent": {"Fe 3d": 88, "O 2p": 10, "Al 3p": 1, "the rest": 2}, "shares_of_the_highest_filled_state_percent": {"O 2p": 92, "Fe 3d": 7, "the rest": 1}, "shares_of_the_lowest_empty_state_percent": {"Fe 3d": 88, "O 2p": 9, "Al 3p": 1, "the rest": 2}}, "ground_state": {"method": "r²SCAN+U", "program": "our DFT code", "energy_above_hull_meV_per_atom": 62, "magnetic_order": "antiferromagnetic"}, "run_times": {"this_property": ["Our DFT code, r²SCAN+U single point with density of states (80 atoms, 45 k-points, 240-point k-mesh for the density of states, spin-polarised): 11 min on 16 vCPUs (AMD EPYC)."]}}